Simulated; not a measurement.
{"formula": "Nd2Mo4O15", "space_group": "P-1", "property": "band gap under pressure", "method": {"name": "r²SCAN, from cells of slightly less and more volume with the shape and atoms relaxed, at 0 K", "program": "our DFT code", "known_error": "In our tests of r²SCAN on nine mostly stiff crystals without moments, the gap's dE/d ln V was on average 1.0 eV from the measured one and its dE/dP 7 meV per GPa, though a soft crystal's error per GPa can be many times that; none of those tests used our PAW files with 4f in the core."}, "notes": ["The remaining notes are on the crystal's structure and ground state.", "A real form can lie above another if it is made at high pressure or temperature. DFT can also misrank two forms, as r²SCAN puts rutile above anatase, and hcp Co above bcc.", "Nd is calculated as trivalent, with its 4f electrons held in the core, so their moment and levels are left out. Its PAW file is pslibrary's, regenerated with an added f projector that was set by agreement with VASP.", "The gap in r²SCAN is usually too narrow, but the 4f levels that are left out, above all Pr's and Tb's, can really lie inside a wide gap, and make the real one narrower still."], "caution": "Some of these results are doubtful; see the notes after them.", "structure": {"cell": {"a": 7.333, "b": 7.541, "c": 11.859, "alpha": 88.64, "beta": 83.11, "gamma": 84.77}, "sites": [["Nd", "2i", 0.1784, 0.0934, 0.223], ["Nd", "2i", 0.2616, 0.5944, 0.778], ["Mo", "2i", 0.0644, 0.7538, 0.4758], ["Mo", "2i", 0.2224, 0.5774, 0.1277], ["Mo", "2i", 0.2705, 0.0793, 0.8719], ["Mo", "2i", 0.4094, 0.3295, 0.4645], ["O", "2i", 0.0722, 0.4085, 0.1803], ["O", "2i", 0.0848, 0.7398, 0.6229], ["O", "2i", 0.1244, 0.9531, 0.4067], ["O", "2i", 0.1487, 0.9103, 0.8148], ["O", "2i", 0.1556, 0.7863, 0.1893], ["O", "2i", 0.1715, 0.2796, 0.5483], ["O", "2i", 0.2012, 0.1032, 0.0173], ["O", "2i", 0.2004, 0.5745, 0.4127], ["O", "2i", 0.2163, 0.6042, 0.9814], ["O", "2i", 0.232, 0.2881, 0.8051], ["O", "2i", 0.3787, 0.2409, 0.3323], ["O", "2i", 0.417, 0.5129, 0.5963], ["O", "2i", 0.4465, 0.5009, 0.1533], ["O", "2i", 0.453, 0.8295, 0.4776], ["O", "2i", 0.4949, -0.0052, 0.1508]], "relaxed_in": "r²SCAN", "starting_structure": "a measured one from the Crystallography Open Database"}, "values": {"gap_slope_with_pressure_meV_per_GPa": null, "gap_slope_with_log_volume_eV": null, "least_direct_gap_slope_with_log_volume_eV": null, "hydrostatic_bulk_modulus_GPa": null}, "ground_state": {"method": "r²SCAN", "program": "our DFT code", "energy_above_hull_meV_per_atom": 11, "band_gap_eV": 3.42, "magnetic_order_without_4f_moments": "none"}, "notes_on_the_results": {"notes": ["Under pressure the cell's shape doesn't follow smoothly, so the numbers that follow may be far off, and don't count as results. With 2% less and more volume (steps of 0.02 in ln V), and the shape and atoms relaxed, the pressure changes by +0.94 and −0.99 GPa, which is a bulk modulus of 48.3 GPa. Each 1% of volume changes a by 0.54%, b by 0.33% and c by 0.10%, and the angles too. The r²SCAN gap changes by −113 meV when squeezed and by +83 meV when stretched. Those make no single slope. The squeezed side alone gives a dE/d ln V of 5.63 eV and the stretched side 4.15, and neither counts as a result. The least direct gap changes by −121 meV when squeezed and by +87 meV when stretched. Those make no single slope. The squeezed side alone gives a dE/d ln V of 6.03 eV and the stretched side 4.36, and neither counts as a result.", "The remaining notes are on the crystal's structure and ground state.", "The crystal lies 11 meV per atom above another structure of this formula, a measured one (COD 1535931) in space group P-1 too but with its atoms arranged differently."]}, "run_times": {"this_property": ["Our DFT code, r²SCAN relaxation in a fixed cell, 11 runs (42 atoms, 75 k-points): from 28 s (1 step) to 10 min (8 steps) on 16 vCPUs, summing to 39 min.", "Our DFT code, r²SCAN single point with band energies, 3 runs (42 atoms, 18 k-points, bands at 39 k-points): 13 to 15 s each on 16 vCPUs (AMD EPYC), summing to 42 s.", "Together these used 11 vCPU-hours."]}}